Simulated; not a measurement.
{"formula": "Na2FeOsO6", "space_group": "C2/m", "property": "relaxed structure and formation energy", "method": {"name": "r²SCAN+U (U = 2.5 eV on Fe)", "program": "dft", "known_error": "On oxides and halides with a U in our tests, it missed measured formation enthalpies by 0.03 eV per atom and volumes by 1% on average. Its competing phases and elements may have used any of our builds. Put on one zero, their energies agreed within 0.13 meV per atom in nine of ten, but about one magnetic run in fifty ended in another state."}, "notes": ["A learned potential took the relaxation's first steps, and DFT finished it. No distortion of lower symmetry was looked for, except any that an order of spins or orbitals brings, so the crystal may be unstable against one.", "The values with spin–orbit coupling rest on a further run, with no atom moved and the spins started along c. All the others leave it out.", "The hull is built from a list of measured and predicted phases of these elements, in the same method. Most of those were relaxed by a learned potential and then loosely by DFT, which in a few left the potential's cell as it was.", "The energies of the metals with a U, and of O₂, F₂ and Cl₂, each have a shift that is fitted to measured formation enthalpies.", "The states at the Fermi level are averaged over about 0.1 eV.", "A label such as O1 counts that element's sites, in the structure's order.", "The formation energy is relative to bcc Na, Fe's fitted energy, hcp Os and O₂'s fitted energy.", "Our list of phases has no other structure of this formula, so none was compared.", "The magnetic orders were compared without spin–orbit coupling, which is strong on Os, and can change which is lowest.", "r²SCAN+U can choose the wrong magnetic order, or give one to a crystal that really has none."], "caution": "Some of these results are doubtful; see the notes after them.", "structure": {"cell": {"a": 9.24, "b": 5.409, "c": 5.377, "beta": 125.36}, "sites": [["Na", "4i", 0.2493, 0, 0.7383], ["Fe", "2a", 0, 0, 0], ["Os", "2d", 0, 0.5, 0.5], ["O", "4i", 0.259, 0, 0.1787], ["O", "8j", 0.042, 0.257, 0.3016]], "relaxed_in": "r²SCAN+U (U = 2.5 eV on Fe)", "before_relaxation": {"source": "a calculated one from the Alexandria database", "space_group": "C2/m", "cell": {"a": 9.367, "b": 5.482, "c": 5.441, "beta": 125.3}, "sites": [["Na", "4i", 0.2494, 0, 0.739], ["Fe", "2a", 0, 0, 0], ["Os", "2d", 0, 0.5, 0.5], ["O", "4i", 0.2585, 0, 0.1808], ["O", "8j", 0.0404, 0.2567, 0.2994]]}}, "values": {"formation_energy_eV_per_atom": -1.583, "energy_above_hull_meV_per_atom": 13, "band_gap_eV": 0.0, "states_at_fermi_level_per_eV_per_atom": 0.22, "unenhanced_sommerfeld_coefficient_mJ_per_K2_per_mol_of_atoms": 0.52, "density_g_per_cm3": 5.88, "volume_Å3_per_atom": 10.96, "magnetic_order": "ferrimagnetic", "kind_of_order_is_decided_in_this_method": true, "net_moment_μB_per_formula_unit": 4.0, "formation_energy_with_spin_orbit_eV_per_atom": -1.584, "band_gap_with_spin_orbit_eV": 0.0, "states_at_fermi_level_with_spin_orbit_per_eV_per_atom": 0.23, "dimensions_of_bonding": 3, "is_polar": false, "nearest_neighbours_Å": {"Os–O": 1.87, "Fe–O": 2.0, "Na–O": 2.32}, "neighbours": {"Na": "11 O (5 at 2.32 to 2.44 and 6 at 2.75 to 2.96 Å) [1 more O at 3.06 Å]", "Fe": "6 O at 2.00 Å [FeO₆ octahedron]", "Os": "6 O at 1.87 Å [OsO₆ octahedron]", "O1": "1 Os at 1.87 Å, 1 Fe at 2.00 Å (Os–O–Fe 154°) and 3 Na (1 at 2.32 and 2 at 2.75 Å)", "O2": "1 Os at 1.87 Å, 1 Fe at 2.00 Å (Os–O–Fe 161°) and 4 Na (2 at 2.43 to 2.44 and 2 at 2.92 to 2.96 Å)"}, "shortest_distances_of_other_pairs_Å": {"Na–Os": 3.23, "Na–Fe": 3.24, "Na–Na": 3.73, "Fe–Os": 3.77}, "lowest_mixture_of_other_formulas": [{"formula": "Na3OsO5", "space_group": "P3_121", "share_of_atoms": 0.45, "formation_energy_eV_per_atom": -1.636, "structure_is_from": "the Materials Project"}, {"formula": "NaOsO4", "space_group": "I4_1/a", "share_of_atoms": 0.3, "formation_energy_eV_per_atom": -1.448, "structure_is_by_analogy": true}, {"formula": "Fe2O3", "space_group": "R-3c", "share_of_atoms": 0.25, "formation_energy_eV_per_atom": -1.703, "structure_is_from": "the Materials Project"}], "energy_above_that_mixture_meV_per_atom": 13}, "notes_on_the_results": {"notes": ["Through its 11 O, Na shares faces with 4 Na, 3 Fe and 3 Os, edges with 2 Na, 1 Fe and 1 Os, and corners with 10 Na. Through its 6 O, Fe shares faces with 6 Na, edges with 2 Na, and corners with 6 Os. Through its 6 O, Os shares faces with 6 Na, edges with 2 Na, and corners with 6 Fe.", "The relaxed crystal is itself among the listed phases, one from Alexandria.", "Occupations of the d shells' natural orbitals, out of 1 for each spin, with U = 2.5 eV on Fe: Fe, majority 0.99 × 3, 0.98 × 2 and minority 0.24, 0.21, 0.15, 0.13, 0.12.", "The electrons with a U may settle in several states, and this is the lowest that a search found in this cell.", "Its electrons could fill whole bands, but these overlap the next by at least 1.00 eV.", "The crystal comes out as a metal with its U, which suits insulators: a U favours moments, and an order of charges or orbitals that would open a gap can be missed."]}, "run_times": {"relaxation_and_ground_state": ["The learned potential PET-OMat, first guess at the structure, which DFT may not use (10 atoms): 9 s on 4 vCPUs (AMD EPYC).", "r²SCAN+U single point (10 atoms, 72 k-points, spin-polarised): 12 s on 4 vCPUs (AMD EPYC).", "r²SCAN+U single point (40 atoms, 72 k-points, spin-polarised, light settings): 31 s on 16 vCPUs (AMD EPYC).", "r²SCAN+U search for the lowest filling of the orbitals, 2 runs (10 atoms, 3×3×3 k-mesh, spin-polarised, light settings): 5 s each on 4 vCPUs (AMD EPYC).", "r²SCAN+U single point, 7 runs (10 atoms): from 4 s (48 k-points, spin-polarised, light settings) to 15 s (6×6×6 k-mesh, light settings) on 4 vCPUs, summing to 63 s.", "r²SCAN+U single point, 11 runs (spin-polarised): from 5 s to 36 s (both of those: 20 atoms, 108 k-points, light settings) on 16 vCPUs, summing to 2.7 min.", "r²SCAN+U relaxation, 6 runs (spin-polarised): from 10 s (10 atoms, 7×7×7 k-mesh, 5 steps) to 56 s (40 atoms, 100 k-points, 6 steps) on 16 vCPUs (AMD EPYC), summing to 3.6 min.", "r²SCAN+U single point with band energies, 2 runs (10 atoms, 864 k-points, spin-polarised): 9 s (bands at 15 k-points) and 49 s (bands at 476 k-points) on 16 vCPUs.", "r²SCAN+U single point with density of states (10 atoms, 196 k-points, 1,568-point k-mesh for the density of states, spin-polarised): 13 s on 16 vCPUs (Intel Xeon).", "r²SCAN+U+SOC single point with density of states (10 atoms, 196 k-points, 1,568-point k-mesh for the density of states): 89 s on 16 vCPUs (Intel Xeon).", "Together these used 2.6 vCPU-hours."]}}